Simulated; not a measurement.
{"material": "HfO2 with Sc on 6.25% of the cation sites and V on 6.25% of the cation sites, stress-free", "series": ["HfO2 with 2 Sc on cation sites and 2 X on cation sites, in a cell of 32 formula units, stress-free: the element X changes", "Fluorite oxides with 2 Sc on cation sites and 2 V on cation sites, in a cell of 32 formula units, stress-free: the host changes", "HfO2 with 2 X on cation sites and 2 V on cation sites, in a cell of 32 formula units, stress-free: the element X changes", "HfO2 with n Sc on cation sites and n V on cation sites, in a cell of 32 formula units, stress-free: the number n changes"], "method": "Plane-wave PAW DFT in our DFT code, with static nuclei, in a neutral periodic cell of 32 formula units, Hf28Sc2V2O64. Structures were searched with the learned potential PET-MAD, which also proposed the steps, and relaxed on r²SCAN+rVV10's forces at the k-point (¼, ¼, ¼). Values in r²SCAN, PBEsol and LDA are each relaxed again in that functional, on its own lattice, and HSE06's are single points on the r²SCAN+rVV10 structures. Energies, gaps and charges are taken on four k-points that include Γ, after a search for lower electronic states, which also tries spin in the main method, and in the others if the gap is narrow. A gap is between the last filled and the first empty level there, a defect's included. The smooth cutoff is centred at 570 eV, or 510 eV in HSE06. The cell's edges are free and its angles held, but for the monoclinic phase's own. The polar phase's long axis is a, its polar and spacer layers alternate along b, and its polar axis is c. Space groups are those of the pure oxides. Each phase was tested for a plateau by relaxing its atoms further, towards 0.001 eV/Å, and then its cell if they moved, and any fall of over 0.5 meV per formula unit was kept. The cations are in one fixed quasi-random arrangement. Coordinations are Hoppe's effective ones, with their weighted bond lengths. The search for the tetragonal phase leans against forms in which Hf and Zr lose their eighth bond, and of two searches for a sevenfold phase, one that keeps it whole is preferred to one that half collapses. Two cells' levels are lined up by the mean electrostatic potential at their O atoms. There is no vibrational, surface or interface energy.", "known_errors": ["The checks against measurements give mean differences, for r²SCAN+rVV10 unless another method is named. Our marks were set beforehand. A value's is in brackets, and changes between compositions or stresses have to be within 50% of their size, with 80% going the right way.", "The polar phase's lattice constants, against measured ones of HfO2 with Ce, Y or Zr and of ZrO2: 0.6% off on 16 values (mark 1%). This met our marks.", "The HSE06 gap, against a film of Hf0.5Zr0.5O2: 6% too high on 1 value (mark 10%). This met our marks.", "The tetragonal phase's energy over the monoclinic's at 0 K, against the heats of that change in hot HfO2 and ZrO2: 28% too high on 2 values (mark 30%); the change is 98% off. This missed our marks.", "Whether the dopants with which one lab found a high remanent polarisation (Y, La, Sr, Ba, Nd, Sm and Er) favour polar over monoclinic HfO2, at 6.25%, more than those with a low one (Al, Ga, In, Mg, Co and Ni): 42 of 42 pairs go the right way. This met our marks. The order within either group wasn't tested.", "Which way HfO2's phases move with more Y, Sr, Ba, Mg or Ce, against experiment: 5 of 6 go the right way. This met our marks. The wrong one is Mg's.", "Other dopants weren't checked, nor the effects of vacancies or strain.", "VASP's r²SCAN+rVV10 differs by 6% on 23 energies (of 36 meV per formula unit on average).", "In undoped crystals, on 33 energies (of 47 meV per formula unit on average), the differences from the RPA are 6% for r²SCAN+rVV10, 33% for r²SCAN, 13% for PBEsol, 35% for LDA and 50% for HSE06.", "A doped cell's stress-free phases are searched twice, the second time harder. So a lower form may remain.", "Another quasi-random arrangement of the dopants changed 84 energies between phases by 24% on average, and 28 meV per formula unit at most."], "doubts": ["Some of these results are doubtful; see the notes after them."], "energy_over_the_polar_phase_meV_per_formula_unit": {"monoclinic (P2₁/c)": {"r²SCAN+rVV10": -42.6, "r²SCAN": -56.2, "PBEsol": -58.0, "LDA": -48.8, "HSE06": -62.8, "methods_agree_on_the_sign": "yes"}, "antipolar orthorhombic (Pbca)": {"r²SCAN+rVV10": -10.2, "r²SCAN": 0.3, "PBEsol": -7.7, "LDA": -12.8, "HSE06": 9.4, "methods_agree_on_the_sign": "no"}, "tetragonal (P4₂/nmc)": {"r²SCAN+rVV10": 6.1, "r²SCAN": 7.2, "PBEsol": 7.3, "LDA": 9.5, "HSE06": -2.4, "methods_agree_on_the_sign": "no"}, "non-polar orthorhombic (Pbcn)": {"r²SCAN+rVV10": 25.0, "r²SCAN": -12.2, "PBEsol": 24.7, "LDA": 80.4, "HSE06": -35.4, "methods_agree_on_the_sign": "no"}}, "lowest_of_these": {"r²SCAN+rVV10": "monoclinic", "r²SCAN": "monoclinic", "PBEsol": "monoclinic", "LDA": "monoclinic", "HSE06": "monoclinic"}, "r²SCAN+rVV10_over_the_polar_phase_in_two_other_quasi_random_arrangements_searched_once_meV_per_formula_unit": [{"monoclinic": -38.8, "antipolar": -6.7, "tetragonal": 7.3, "Pbcn": 20.9}, {"monoclinic": -32.0, "antipolar": -12.9, "tetragonal": 34.0, "Pbcn": 31.3}], "changes": {"from": "HfO2, stress-free", "the monoclinic (P2₁/c) phase's energy over the polar phase's, in meV per formula unit": {"r²SCAN+rVV10": 1.6, "r²SCAN": 5.5, "PBEsol": 2.8, "LDA": 0.8, "HSE06": 6.5, "methods_agree_on_the_sign": "too close to tell"}, "the antipolar orthorhombic (Pbca) phase's energy over the polar phase's, in meV per formula unit": {"r²SCAN+rVV10": 9.6, "r²SCAN": 16.3, "PBEsol": 9.0, "LDA": 5.8, "HSE06": 22.8, "methods_agree_on_the_sign": "yes"}, "the tetragonal (P4₂/nmc) phase's energy over the polar phase's, in meV per formula unit": {"r²SCAN+rVV10": -75.2, "r²SCAN": -75.5, "PBEsol": -68.0, "LDA": -58.8, "HSE06": -79.6, "methods_agree_on_the_sign": "yes"}, "the non-polar orthorhombic (Pbcn) phase's energy over the polar phase's, in meV per formula unit": {"r²SCAN+rVV10": -40.9, "r²SCAN": -32.6, "PBEsol": -37.9, "LDA": -42.6, "HSE06": -31.3, "methods_agree_on_the_sign": "yes"}, "the polar phase's gap, in eV": {"r²SCAN+rVV10": -3.0, "r²SCAN": -2.87, "PBEsol": -2.71, "LDA": -2.7, "HSE06": -3.01, "methods_agree_on_the_sign": "yes"}, "the polar phase's last filled and first empty levels, in eV": {"HSE06": [0.07, -2.94]}}, "phases": {"polar orthorhombic (Pca2₁)": {"search": "PET-MAD relaxed 51 starts, of which 51 kept this phase, and r²SCAN+rVV10 refined 2.", "r²SCAN+rVV10": {"a_b_c_A": [5.254, 4.993, 5.037], "volume_per_cation_site_A3": 33.03, "by_element": {"Sc": {"coordination": 6.3, "bond_A": 2.139, "bader_charge_e": 2.14}, "Hf": {"coordination": 6.6, "bond_A": 2.121, "bader_charge_e": 2.73}, "V": {"coordination": 4.9, "bond_A": 1.857, "bader_charge_e": 2.37}, "O": {"coordination": 3.2, "bond_A": 2.094, "bader_charge_e": -1.33}}, "mean_anion_shifts_from_fluorite_A": {"tetragonal_along_a": 0.376, "polar_along_c": 0.246, "antipolar_along_c": 0.27}, "rms_shift_from_the_pure_phase_A": 0.13}, "r²SCAN": {"a_b_c_A": [5.287, 5.007, 5.053]}, "PBEsol": {"a_b_c_A": [5.244, 4.992, 5.037]}, "LDA": {"a_b_c_A": [5.165, 4.947, 4.979]}, "gap_eV": {"r²SCAN+rVV10": 1.98, "r²SCAN": 2.11, "PBEsol": 1.67, "LDA": 1.67, "HSE06": 3.13}}, "monoclinic (P2₁/c)": {"search": "PET-MAD relaxed 51 starts, of which 51 kept this phase, and r²SCAN+rVV10 refined 2.", "r²SCAN+rVV10": {"a_b_c_A": [5.28, 5.065, 5.147], "angles_deg": [90.0, 90.0, 98.9], "volume_per_cation_site_A3": 34.0, "by_element": {"Sc": {"coordination": 6.2, "bond_A": 2.132, "bader_charge_e": 2.12}, "Hf": {"coordination": 6.6, "bond_A": 2.119, "bader_charge_e": 2.72}, "V": {"coordination": 4.5, "bond_A": 1.84, "bader_charge_e": 2.36}, "O": {"coordination": 3.2, "bond_A": 2.093, "bader_charge_e": -1.33}}}, "r²SCAN": {"a_b_c_A": [5.315, 5.088, 5.145], "angles_deg": [90.0, 90.0, 99.0]}, "PBEsol": {"a_b_c_A": [5.266, 5.066, 5.151], "angles_deg": [90.0, 90.0, 99.5]}, "LDA": {"a_b_c_A": [5.198, 5.018, 5.117], "angles_deg": [90.0, 90.0, 99.5]}, "gap_eV": {"r²SCAN+rVV10": 2.01, "r²SCAN": 2.06, "PBEsol": 1.68, "LDA": 1.61, "HSE06": 3.12}, "last_filled_and_first_empty_levels'_shifts_from_the_polar_phase_eV": {"HSE06": [0.06, 0.05]}}, "antipolar orthorhombic (Pbca)": {"search": "PET-MAD relaxed 51 starts, of which 51 kept this phase, and r²SCAN+rVV10 refined 2.", "r²SCAN+rVV10": {"a_b_c_A": [5.194, 4.963, 5.029], "volume_per_cation_site_A3": 32.41, "by_element": {"Sc": {"coordination": 6.8, "bond_A": 2.158, "bader_charge_e": 2.13}, "Hf": {"coordination": 6.8, "bond_A": 2.128, "bader_charge_e": 2.73}, "V": {"coordination": 5.9, "bond_A": 1.945, "bader_charge_e": 2.35}, "O": {"coordination": 3.4, "bond_A": 2.108, "bader_charge_e": -1.33}}}, "r²SCAN": {"a_b_c_A": [5.204, 4.978, 5.045]}, "PBEsol": {"a_b_c_A": [5.192, 4.963, 5.028]}, "LDA": {"a_b_c_A": [5.15, 4.92, 4.981]}, "gap_eV": {"r²SCAN+rVV10": 1.98, "r²SCAN": 1.97, "PBEsol": 1.73, "LDA": 1.75, "HSE06": 3.13}, "last_filled_and_first_empty_levels'_shifts_from_the_polar_phase_eV": {"HSE06": [-0.09, -0.09]}}, "tetragonal (P4₂/nmc)": {"search": "PET-MAD relaxed 107 starts, of which 107 kept this phase, and r²SCAN+rVV10 refined 9.", "r²SCAN+rVV10": {"a_b_c_A": [5.18, 5.054, 5.041], "volume_per_cation_site_A3": 32.99, "by_element": {"Sc": {"coordination": 6.4, "bond_A": 2.162, "bader_charge_e": 2.14}, "Hf": {"coordination": 6.5, "bond_A": 2.127, "bader_charge_e": 2.74}, "V": {"coordination": 4.0, "bond_A": 1.747, "bader_charge_e": 2.33}, "O": {"coordination": 3.1, "bond_A": 2.081, "bader_charge_e": -1.34}}, "rms_shift_from_the_pure_phase_A": 0.27, "share_of_Hf_and_Zr_with_eight_bonds_of_those_that_vacancies_allow": 0.57}, "r²SCAN": {"a_b_c_A": [5.204, 5.064, 5.054]}, "PBEsol": {"a_b_c_A": [5.171, 5.055, 5.041]}, "LDA": {"a_b_c_A": [5.107, 5.014, 5.0]}, "gap_eV": {"r²SCAN+rVV10": 2.7, "r²SCAN": 2.71, "PBEsol": 2.41, "LDA": 2.33, "HSE06": 3.87}, "last_filled_and_first_empty_levels'_shifts_from_the_polar_phase_eV": {"HSE06": [-0.12, 0.62]}}, "non-polar orthorhombic (Pbcn)": {"search": "PET-MAD relaxed 51 starts, of which 51 kept this phase, and r²SCAN+rVV10 refined 2.", "r²SCAN+rVV10": {"a_b_c_A": [5.693, 4.876, 5.169], "volume_per_cation_site_A3": 35.87, "by_element": {"Sc": {"coordination": 5.9, "bond_A": 2.101, "bader_charge_e": 2.14}, "Hf": {"coordination": 5.7, "bond_A": 2.075, "bader_charge_e": 2.73}, "V": {"coordination": 4.9, "bond_A": 1.842, "bader_charge_e": 2.39}, "O": {"coordination": 2.8, "bond_A": 2.049, "bader_charge_e": -1.34}}}, "r²SCAN": {"a_b_c_A": [5.725, 4.877, 5.188]}, "PBEsol": {"a_b_c_A": [5.697, 4.877, 5.166]}, "LDA": {"a_b_c_A": [5.62, 4.854, 5.112]}, "gap_eV": {"r²SCAN+rVV10": 2.49, "r²SCAN": 2.48, "PBEsol": 2.24, "LDA": 2.25, "HSE06": 3.62}, "last_filled_and_first_empty_levels'_shifts_from_the_polar_phase_eV": {"HSE06": [-0.3, 0.19]}}}, "r²SCAN+rVV10_structure_of_the_polar_phase": {"cell_A": [[10.508, 0.0, 0.0], [0.0, 9.987, 0.0], [0.0, 0.0, 10.073]], "fractional_positions": {"Sc": "0.0189 0.0088 0.0019; 0.5254 0.5051 0.5040", "Hf": "0.0177 0.0079 0.4987; 0.9820 0.2394 0.2494; 0.9859 0.2393 0.7488; 0.0166 0.5068 0.0048; 0.0115 0.5076 0.5019; 0.9870 0.7426 0.2534; 0.9843 0.7432 0.7532; 0.2336 0.0108 0.2472; 0.2314 0.0065 0.7526; 0.2633 0.2407 0.9938; 0.2698 0.2373 0.4994; 0.2350 0.5067 0.7507; 0.2650 0.7391 0.0015; 0.2655 0.7368 0.4967; 0.5147 0.0143 0.0039; 0.5135 0.0029 0.4934; 0.4927 0.2513 0.2587; 0.4843 0.2399 0.7487; 0.5152 0.5152 0.9871; 0.4864 0.7407 0.2443; 0.7366 0.0092 0.2470; 0.7404 0.0066 0.7560; 0.7670 0.2448 0.9986; 0.7649 0.2399 0.5014; 0.7315 0.5106 0.2451; 0.7351 0.5088 0.7458; 0.7710 0.7477 0.9984; 0.7645 0.7383 0.4964", "V": "0.2215 0.4990 0.2640; 0.4680 0.7520 0.7531", "O": "0.1370 0.1528 0.1276; 0.1176 0.1457 0.3754; 0.1356 0.1427 0.6244; 0.1208 0.1483 0.8735; 0.0657 0.4156 0.1911; 0.1837 0.4106 0.4184; 0.0697 0.4063 0.6758; 0.1826 0.4113 0.9300; 0.1514 0.6321 0.1390; 0.1092 0.6427 0.3818; 0.1403 0.6410 0.6283; 0.1110 0.6450 0.8827; 0.0728 0.9060 0.1797; 0.1852 0.9078 0.4270; 0.0688 0.9070 0.6752; 0.1846 0.9075 0.9256; 0.3867 0.1305 0.1277; 0.3681 0.1010 0.3750; 0.3853 0.0998 0.6252; 0.3662 0.1027 0.8773; 0.3075 0.3773 0.1881; 0.4301 0.3379 0.4310; 0.3178 0.3407 0.6755; 0.4282 0.3440 0.9238; 0.4009 0.6252 0.1072; 0.3437 0.6031 0.3523; 0.3975 0.6188 0.6260; 0.3599 0.6106 0.8684; 0.3267 0.8571 0.1630; 0.4301 0.8344 0.4243; 0.3173 0.8361 0.6818; 0.4336 0.8413 0.9070; 0.6364 0.1459 0.1246; 0.6148 0.1400 0.3745; 0.6344 0.1249 0.6256; 0.6135 0.1457 0.8760; 0.5631 0.4124 0.1693; 0.6804 0.3969 0.4128; 0.5742 0.3974 0.6766; 0.6835 0.4143 0.9270; 0.6410 0.6443 0.1123; 0.6138 0.6427 0.3646; 0.6510 0.6255 0.6090; 0.5997 0.6516 0.8512; 0.5684 0.9113 0.1766; 0.6800 0.9071 0.4283; 0.5581 0.8755 0.6805; 0.6789 0.9133 0.9321; 0.8836 0.1064 0.1244; 0.8655 0.1053 0.3747; 0.8869 0.1026 0.6247; 0.8632 0.1119 0.8716; 0.8210 0.3449 0.1739; 0.9337 0.3368 0.4310; 0.8197 0.3399 0.6753; 0.9357 0.3424 0.9281; 0.8915 0.6118 0.1244; 0.8629 0.6016 0.3743; 0.8919 0.6079 0.6263; 0.8617 0.6074 0.8755; 0.8187 0.8407 0.1798; 0.9333 0.8407 0.4284; 0.8133 0.8391 0.6784; 0.9300 0.8472 0.9232"}}, "notes_on_the_results": {"doubts": ["The cell that is listed as tetragonal is so only on average. It has distorted with the cell's own period, and only 57% of the Hf and Zr that could have eight bonds keep them. An undistorted tetragonal phase would lie higher."]}, "run_times": ["one phase's search with PET-MAD, and its r²SCAN+rVV10 relaxations in our DFT code, 20 runs (96 atoms): 127 to 1,082 s each on 8 vCPUs (AMD EPYC 9755, Intel Xeon).", "tighter r²SCAN+rVV10 relaxations of the phases in our DFT code, 15 runs (96 atoms): 75 to 177 s each on 8 vCPUs (AMD EPYC 9755).", "r²SCAN+rVV10 single points in our DFT code, with a search for lower electronic states and Bader charges (96 atoms): 3,443 s on 8 vCPUs (AMD EPYC 9755).", "the phases, bands and saddle relaxed again in r²SCAN, in our DFT code, with steps from PET-MAD (96 atoms): 2,946 s on 8 vCPUs (AMD EPYC 9755).", "tighter r²SCAN relaxations of the phases in our DFT code (96 atoms): 366 s on 8 vCPUs (AMD EPYC 9755).", "r²SCAN single points in our DFT code, with a search for lower electronic states (96 atoms): 1,160 s on 8 vCPUs (AMD EPYC 9755).", "the phases, bands and saddle relaxed again in PBEsol, in our DFT code, with steps from PET-MAD (96 atoms): 1,997 s on 8 vCPUs (AMD EPYC 9755).", "tighter PBEsol relaxations of the phases in our DFT code (96 atoms): 378 s on 8 vCPUs (AMD EPYC 9755).", "PBEsol single points in our DFT code, with a search for lower electronic states (96 atoms): 289 s on 8 vCPUs (AMD EPYC 9755).", "the phases, bands and saddle relaxed again in LDA, in our DFT code, with steps from PET-MAD (96 atoms): 3,287 s on 8 vCPUs (AMD EPYC 9755).", "tighter LDA relaxations of the phases in our DFT code (96 atoms): 300 s on 8 vCPUs (AMD EPYC 9755).", "LDA single points in our DFT code, with a search for lower electronic states (96 atoms): 280 s on 8 vCPUs (AMD EPYC 9755).", "HSE06 single points in our DFT code, with a search for lower electronic states, 2 runs (96 atoms): 82 to 100 s each on one H100.", "r²SCAN+rVV10 single points in our DFT code, with a search for lower electronic states, 3 runs (96 atoms): 302 to 410 s each on 8 vCPUs (AMD EPYC 9755)."]}